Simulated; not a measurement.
{"formula": "ScZr2Sb2", "space_group": "P4/mbm", "property": "Bader charges", "method": {"name": "r²SCAN, with Bader's analysis of the density", "program": "our DFT code", "known_error": "In our tests on over 100 crystals, our DFT code's and VASP's mean charges of an element differed by 0.01 e in the median, and by about 0.3 e at most, in perchlorates, where our DFT code's match a calculation with all the electrons."}, "notes": ["A Bader charge is not an oxidation state: in a salt it's usually smaller, and in an alloy it also counts how the atoms share the space.", "Our own script averages the atoms' charges, and gives any maximum of the density on a bond between two like atoms of a non-metal or metalloid to those atoms.", "Electrons between the atoms, as in an electride, count as an atom's unless the density has a maximum there.", "The values leave out spin–orbit coupling."], "structure": {"cell": {"a": 7.75, "c": 3.83}, "sites": [["Sc", "2a", 0, 0, 0], ["Zr", "4h", 0.1496, 0.6496, 0.5], ["Sb", "4g", 0.3522, 0.8522, 0]], "relaxed_in": "r²SCAN", "starting_structure": "a calculated one from the Alexandria database"}, "values": {"mean_charges_e": {"Sc": 1.31, "Zr": 1.08, "Sb": -1.73}, "mean_basin_volumes_Å3": {"Sc": 14.4, "Zr": 18.6, "Sb": 31.8}}, "ground_state": {"method": "r²SCAN", "program": "our DFT code", "energy_above_hull_meV_per_atom": 83, "magnetic_order": "none"}, "run_times": {"this_property": ["Our DFT code, r²SCAN single point with Bader charges (10 atoms, 400 k-points): 29 s on 4 vCPUs (AMD EPYC)."]}}